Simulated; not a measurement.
{"formula": "SrMgPdGa2", "space_group": "Imm2", "property": "optical response and colour of a metal", "method": {"name": "r²SCAN", "program": "dft", "known_error": "In our tests on 21 metals, its reflectance near 633 nm missed the measured one by 4 percentage points in the median, but by 19 to 28 in copper, TiN and AuAl₂, and in an earlier test by 38 in VN."}, "notes": ["The spectrum is that of independent particles, without local fields or spin–orbit coupling. The free electrons' damping isn't calculated, but taken as 0.1 eV. The transitions between bands are smeared by 0.1 eV, and their lifetimes, which would smooth peaks and dips, are left out.", "A reflectance is a flat surface's at normal incidence, and the colour is that of its mirror reflection in daylight. They and ε are means over polarisations. The film is free-standing and has that mean ε, and the sunlight is AM1.5G. The sphere is far smaller than the wavelength, and a value for a range is a mean over photon energy.", "The lowest plasmon is taken as the first energy at which ε₁ rises through zero with an ε₂ under 2, or under 5 if that zero is sharp. The strongest peak of energy loss can lie far higher. Over 8 eV ε₁ often grazes zero, so the plasmon can be many eV wide, and another zero could have counted. Its energy hasn't been tested against measurement."], "structure": {"cell": {"a": 4.328, "b": 4.439, "c": 11.169}, "sites": [["Sr", "2a", 0, 0, 0], ["Mg", "2b", 0, 0.5, 0.2484], ["Pd", "2a", 0, 0, 0.6165], ["Ga", "2a", 0, 0, 0.3907], ["Ga", "2b", 0, 0.5, 0.7465]], "relaxed_in": "r²SCAN", "starting_structure": "a calculated one from the Alexandria database"}, "values": {"unscreened_plasma_energy_of_free_electrons_eV": 5.05, "least_unscreened_plasma_energy_over_polarisations_eV": 4.55, "polarisation_of_plasmon_and_onset": "along c", "lowest_plasmon_eV": 11.91, "interband_onset_eV": null, "reflectance_percent": {"450 nm": 59, "550 nm": 64, "633 nm": 61, "650 nm": 62}, "permittivity_at_633_nm": {"ε1": -6.7, "ε2": 18}, "interband_ε2": {"0.5 eV": 46, "0.75 eV": 34, "1 eV": 25, "1.25 eV": 27, "1.5 eV": 26, "2 eV": 17, "3 eV": 8.6, "5 eV": 4.1}, "plasmonic_quality_−ε1/ε2_at_633_nm": 0.38, "colour_CIELAB": {"L*": 83, "a*": -4, "b*": 4, "C*": 5}, "sunlight_absorbed_by_an_opaque_piece_percent": 35, "daylight_through_a_10_nm_film_percent": 25, "width_of_hyperbolic_range_eV": 0.0, "absorption_of_a_small_sphere_in_water_um2_per_um3": {"400 to 700 nm": 21, "700 to 1350 nm": 4.9}, "mean_interband_ε2_from_800_to_2500_nm": 31}, "ground_state": {"method": "r²SCAN", "program": "dft", "energy_above_hull_meV_per_atom": 77, "magnetic_order": "none"}, "notes_on_the_results": {"notes": ["The free electrons' plasma energy is 5.05 eV (4.6 along a, 5.0 along b and 5.6 along c). The plasmon is given for light polarised along c, where the crystal conducts best. With the transitions between bands, the lowest plasmon lies at 11.91 eV, where that polarisation's ε₁ rises through zero and ε₂, with the free electrons' part, is 0.63.", "For light polarised along c, the ε₂ of the transitions between bands is already over 1 at 0.3 eV, the lowest energy that is looked at, so no onset is given. A clear window, in which it stays under 1 just above the plasmon, is looked for only where the plasmon lies under 5 eV.", "At 633 nm, by axis, ε is −2.5 + 26i along a, −3.4 + 13i along b and −14 + 14i along c. Depending on the polarisation, it reflects 59% along a, 53% along b and 72% along c, a contrast of 19 points.", "The absorption of a small sphere of it in water has no strong, clear peak between 0.5 and 5 eV, but rises to 118 μm² per μm³ by 5 eV. The sphere's plasmon needs ε₁ near −3.5 and a small ε₂.", "From 0.94 eV to 1.55 eV, ε₁ is negative for one polarisation and positive for another. But to count as hyperbolic it has to be larger in size than ε₂ in both, and no such range is 0.05 eV wide. Within that stretch it comes nearest at 1.24 eV, where ε is 10 + 26i along a, −7.6 + 29i along b and −20 + 29i along c."]}, "run_times": {"this_property": ["r²SCAN single point with independent-particle optics (5 atoms, 576 k-points, 76 bands, k·p interpolation between the k-points): 89 s on 4 vCPUs (AMD EPYC)."]}}